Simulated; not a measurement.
{"formula": "RhIn", "space_group": "Pm-3m", "property": "surface energy and work function", "of": {"face": "(1 1 1)", "termination": "half a plane of In, with Rh at 0.93 Å beneath it as cut"}, "method": {"name": "r²SCAN on a slab", "program": "dft", "known_error": "In our r²SCAN tests, work functions were 0.2 eV too low on average and up to 0.7 (37 faces of 16 crystals), and five elements' mean surface energies within 21% of measurement; compounds' are untested."}, "notes": ["The surface stress is rough: in our test on one face of a metal, it went from 0.8 to 1.9 N/m with the mesh and the thickness.", "The cut leaves half of one plane on each side, and a face that ends in a whole plane can have very different values.", "The cut breaks 33.7 Rh–In (2.77 Å), 16.9 In–In (3.20 Å) and 16.9 Rh–Rh (3.20 Å) bonds per nm², for the two new faces together.", "The slab is bare and stoichiometric. A learned potential (PET-OMat) chose its cut and starting positions, from which r²SCAN relaxed it. A reconstruction may have been missed, and no other thickness was tried."], "structure": {"cell": {"a": 3.204}, "sites": [["Rh", "1a", 0, 0, 0], ["In", "1b", 0.5, 0.5, 0.5]], "relaxed_in": "r²SCAN", "starting_structure": "a measured one from the Crystallography Open Database", "slab": {"atoms": 32, "thickness_A": 14.8, "surface_cell": {"a": 4.53, "b": 7.85, "gamma": 90.0}}}, "values": {"surface_energy_J_per_m2": 1.51, "work_function_eV": 4.29, "tensile_surface_stress_averaged_over_directions_N_per_m": 1.6, "outer_atoms_move_out_from_slab_middle_A": {"In": -0.09}}, "ground_state": {"method": "r²SCAN", "program": "dft", "energy_above_hull_meV_per_atom": 0, "magnetic_order": "none"}, "notes_on_the_results": {"notes": ["Another cut of this face gives 1.54 J/m², as the mean of its two sides.", "Another cut of this face gives 1.46 J/m²."]}, "run_times": {"this_property": ["The learned potential PET-OMat, screening and relaxations of candidate slabs, 3 runs (at most 112 atoms): from 19 s (1 face) to 46 s (7 faces) on 16 vCPUs (AMD EPYC), summing to 89 s.", "r²SCAN relaxation in a fixed cell, 5 runs (cell with vacuum): from 34 s (14 atoms, 96 k-points, 3 steps) to 3.6 min (32 atoms, 40 k-points, 4 steps) on 16 vCPUs, summing to 9.0 min.", "r²SCAN single point, 4 runs (cell with vacuum): from 16 s (14 atoms, 204 k-points) to 62 s (32 atoms, 84 k-points) on 16 vCPUs (AMD EPYC), summing to 2.3 min.", "r²SCAN single point, 5 runs: from 9 s (2 atoms, 5,184 k-points) to 65 s (16 atoms, 144 k-points, cell with vacuum) on 4 vCPUs, summing to 2.7 min.", "Together these used 3.6 vCPU-hours.", "These runs were for 5 cuts of its faces together."]}}